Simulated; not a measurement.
{"formula": "Rb2Pd4U6S17", "space_group": "P4/mnc", "property": "refractive index and optical absorption", "method": {"name": "r²SCAN by independent particles, moved to HSE06's gap, without excitons, local fields, phonons or spin–orbit coupling", "program": "dft", "known_error": "We have no test on magnets, and in our tests on 54 other crystals with direct gaps over 1.2 eV, it missed the refractive index measured below the gap by 3% on average."}, "notes": ["Spin–orbit coupling, which is left out, splits a partly filled f shell, and may change the gap and this spectrum markedly.", "The onsets share the error of HSE06's gap. We have no test on such magnets, and in our tests on four magnetic dioxides of actinides HSE06 missed the measured gap by 0.3 eV on average.", "Coordinates of k are in the reciprocal axes of the conventional cell.", "The remaining notes are on the crystal's structure and ground state.", "A partly filled 5f shell has several states in r²SCAN, and a calculation can end in one that is up to 0.1 eV per atom above the lowest, with another gap and another ranking of the magnetic orders.", "The ground state's moments on uranium are the spins alone, without the orbital moments that spin–orbit coupling brings. The real moments on uranium, and their order, may be quite different, or they may vanish.", "r²SCAN puts the filled 5f levels of uranium too high and the empty ones too low, so the real gap may be much wider than r²SCAN's.", "r²SCAN can choose the wrong magnetic order, or give one to a crystal that really has none."], "caution": "Some of these results are doubtful; see the notes after them.", "structure": {"cell": {"a": 10.39, "c": 12.869}, "sites": [["Rb", "4e", 0, 0, 0.283], ["Pd", "8h", 0.1452, 0.4307, 0], ["U", "4d", 0, 0.5, 0.25], ["U", "8h", 0.1204, 0.7584, 0], ["S", "2a", 0, 0, 0], ["S", "16i", 0.0761, 0.7079, 0.3698], ["S", "16i", 0.09, 0.2789, 0.1306]], "relaxed_in": "r²SCAN", "starting_structure": "a calculated one from the Materials Project"}, "values": {"refractive_index_at_long_wavelengths": 2.76, "electronic_permittivity": 7.64, "refractive_index_at_589_nm": 3.55, "refractive_index_at_589_nm_by_polarisation": {"across c": 3.69, "along c": 3.3}, "birefringence_at_long_wavelengths": 0.089, "birefringence_at_589_nm": 0.389, "abbe_number": null, "onset_of_direct_absorption_at_1_per_μm_eV": 1.8, "onset_above_band_gap_eV": 0.11, "onset_of_direct_absorption_at_10_per_μm_eV": 2.09, "direct_absorption_at_589_nm_per_μm": 12, "efficiency_of_an_ideal_solar_cell_0.5_μm_thick_by_direct_absorption_percent": 25.5}, "ground_state": {"method": "r²SCAN", "program": "dft", "energy_above_hull_meV_per_atom": 0, "magnetic_order": "ferromagnetic"}, "notes_on_the_results": {"notes": ["Every transition is moved up by 1.42 eV, which makes the least direct gap 1.74 eV, as in HSE06. The band gap in HSE06 is 1.69 eV, and without phonons nothing is absorbed between the two.", "The transition across r²SCAN's least direct gap, at a point near k = (0.17, 0, 0), is forbidden or nearly so: its Kane energy 2|p|²/m is under 0.01 eV. The first transition at that point whose mean Kane energy is 1 eV or more lies 1.72 eV higher.", "The polarisations' onsets lie close together: their spread, from where one reaches 1 per μm to where all do, is 0.01 eV.", "Up to 9 eV, the mean ε₂, smoothed by 0.1 eV, has peaks of 5.2 at 2.2 eV and 8.4 at 4.4 eV.", "Light of 589 nm lies above the direct gap, so the index there is the real part of a complex one, which we haven't tested and which can change fast with the wavelength. The mean index doesn't rise from 656 nm to 486, where it is 3.31 and 2.76, so it has no Abbe number.", "Sunlight (AM1.5G) offers 22.7 mA/cm² above the band gap of 1.69 eV, of which a film 500 nm thick on a mirror, with no reflection at its front, absorbs 19.9. With only the radiative loss of a perfect absorber with that gap, a film's efficiency would be 25.5%. That is as uncertain as the absorption near the edge.", "The shift exceeds the gap that it corrects, so the strength of the absorption near the edge is uncertain. Where that absorption is strong, the index is uncertain too, even at long wavelengths. In a magnet one shift for all transitions is crude, and those within an ion's own shell, which colour many such crystals, are missing. With uranium, spin–orbit coupling could lower the edge by anything from almost nothing to about 1.2 eV, and no value from this spectrum is corrected for that. If p, d or f levels of uranium form a band edge, spin–orbit coupling mixes them, which can brighten a weak or forbidden transition, though not one that parity forbids. r²SCAN misplaces the f levels of uranium, so the transitions from or to them are unreliable.", "The remaining notes are on the crystal's structure and ground state.", "The ground state's band edges weren't searched for again with spin–orbit coupling, so its gap with that may be too wide."]}, "run_times": {"this_property": ["HSE06 single point with band energies, 2 runs (58 atoms, 4 k-points, bands at 1 k-point, spin-polarised): 66 to 91 min each on 32 vCPUs (Intel Xeon).", "PBEsol+U single point, with its SCF unconverged, 2 runs (58 atoms, 2 k-points, spin-polarised): 9.1 to 25 min each on 4 vCPUs (Intel Xeon).", "PBEsol+U single point (58 atoms, 2 k-points, spin-polarised): 9.9 min on 16 vCPUs (Intel Xeon).", "PBEsol+U search for the lowest filling of the orbitals, with its SCF unconverged (58 atoms, 2 k-points, spin-polarised, light settings): 10 min on 4 vCPUs (Intel Xeon).", "r²SCAN single point with independent-particle optics (58 atoms, 36 k-points, 437 empty bands, k·p interpolation between the k-points, spin-polarised): 76 min on 32 vCPUs (Intel Xeon).", "r²SCAN single point with independent-particle optics (58 atoms, 36 k-points, 1 k-point for the optics, 255 empty bands, spin-polarised): 13 min on 16 vCPUs (Intel Xeon).", "Together these used 134 vCPU-hours."]}}